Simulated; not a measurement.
{"formula": "Ag2ZnI4", "space_group": "I-42m", "property": "effective masses", "method": {"name": "r²SCAN+rVV10 without spin–orbit coupling or phonons, as the bare bands' conductivity masses, averaged over each edge's carriers at 300 K", "program": "The DFT code and BoltzTraP2 26.3.1", "known_error": "In our tests against HSE06 with spin–orbit coupling, r²SCAN's mean masses were 8% off for the electrons of 12 semiconductors and 13% off for the holes of nine, which were mostly too light."}, "notes": ["A carrier's mass is the harmonic mean over directions.", "The distance to the next band is the least at one k-point, among the states within 0.1 eV of the edge.", "Spin–orbit coupling on its heavy atoms can change the masses markedly.", "Spin–orbit coupling splits a degenerate valence top, and can make the holes' density-of-states mass lighter.", "The remaining notes are on the crystal's structure and ground state.", "r²SCAN+rVV10 puts Cu's and Ag's filled d levels too high, so such a compound's gap is typically 1 to 2 eV too narrow, and can close.", "With spin–orbit coupling a gap in r²SCAN+rVV10 is usually too narrow, so it needn't be nearer the real one than the gap without."], "values": {"electron_mass_mₑ": 0.27, "electron_masses_by_direction_mₑ": {"in the ab plane": 0.26, "along c": 0.29}, "electron_density_of_states_mass_mₑ": 0.26, "effective_density_of_conduction_states_at_300_K_per_cm3": 3.3e+18, "conduction_bottom_at": "Γ", "distance_to_the_next_conduction_band_eV": 1.3, "hole_mass_mₑ": 1.0, "hole_masses_by_direction_mₑ": {"in the ab plane": 0.95, "along c": 1.1}, "hole_density_of_states_mass_mₑ": 1.7, "effective_density_of_valence_states_at_300_K_per_cm3": 5.4e+19, "valence_top_at": "Γ", "distance_to_the_next_valence_band_eV": 0.0}, "structure": {"cell": {"a": 6.363, "c": 12.181}, "sites": [["Ag", "4d", 0, 0.5, 0.25], ["Zn", "2a", 0, 0, 0], ["I", "8i", 0.2496, 0.2496, 0.111]], "relaxed_in": "r²SCAN+rVV10", "starting_structure": "a calculated one from the Alexandria database"}, "ground_state": {"method": "r²SCAN+rVV10", "program": "dft", "energy_above_hull_meV_per_atom": 10, "magnetic_order": "none"}, "notes_on_the_results": {"notes": ["Two bands meet at the valence top, to within 5 meV.", "The remaining notes are on the crystal's structure and ground state.", "Another structure of this formula, one built by analogy with a form of Ag₂HgI₄, in space group I-4, lies 7 meV per atom below the crystal."]}, "run_times": {"this_property": ["r²SCAN+rVV10 single point with band energies, 2 runs (7 atoms, 36 k-points): 27 s (bands at 27 k-points) and 32 s (bands at 64 k-points) on 4 vCPUs (Intel Xeon).", "r²SCAN+rVV10 single point with band energies, 4 runs (7 atoms, 36 k-points): from 14 s (bands at 141 k-points) to 24 s (bands at 246 k-points) on 16 vCPUs (Intel Xeon), summing to 77 s.", "BoltzTraP2, band interpolation and Boltzmann transport (7 atoms, 4 bands, 450 irreducible k-points): 7 s on 4 vCPUs (AMD EPYC).", "Together these used 25 vCPU-minutes."]}}